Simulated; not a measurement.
{"formula": "La6Si2Te3Se", "space_group": "C2/m", "property": "electric field gradients and quadrupole couplings", "method": {"name": "r²SCAN+rVV10", "program": "dft", "known_error": "In our tests on 74 crystals, 83 quadrupole couplings of various elements lay typically 10% from the measured ones, and within 25% four times in five, though small ones can be far off."}, "notes": ["The gradients are for atoms at rest. Vzz is the tensor's principal value of largest size. A coupling is the size of eQVzz/h, for the isotope's tabulated quadrupole moment Q (Stone, IAEA, INDC(NDS)-0833, 2021). A site's number counts its element's sites in the structure's order.", "Spin–orbit coupling is left out, which can move the gradients at and beside Te. In our tests it moved some heavy elements' by next to nothing, and Bi's in Bi₂Se₃ by over half."], "caution": "Some of these results are doubtful; see the notes after them.", "values": {"sites": {"La1": {"Vzz_1e21_V_per_m2": 6.69, "asymmetry": 0.11, "Vzz_axis": "along its bonds to Se and Te", "isotope": "139La", "quadrupole_coupling_size_MHz": 33.3, "highest_NQR_line_MHz": 7.13}, "La2": {"Vzz_1e21_V_per_m2": 1.05, "asymmetry": 0.68, "Vzz_axis": "at 61° to its shortest bond (to Si)", "isotope": "139La", "quadrupole_coupling_size_MHz": 5.22, "highest_NQR_line_MHz": 1.06}, "La3": {"Vzz_1e21_V_per_m2": -6.67, "asymmetry": 0.0, "Vzz_axis": "along its bonds to Si and Te", "isotope": "139La", "quadrupole_coupling_size_MHz": 33.2, "highest_NQR_line_MHz": 7.12}, "Si": {"Vzz_1e21_V_per_m2": 0.29, "asymmetry": 0.52}, "Te1": {"Vzz_1e21_V_per_m2": 1.66, "asymmetry": 0.46}, "Te2": {"Vzz_1e21_V_per_m2": -0.97, "asymmetry": 0.71}, "Se": {"Vzz_1e21_V_per_m2": -1.43, "asymmetry": 0.06}}}, "structure": {"cell": {"a": 19.644, "b": 4.446, "c": 9.038, "beta": 104.61}, "sites": [["La", "4i", 0.1645, 0, 0.6025], ["La", "4i", 0.1726, 0, 0.0688], ["La", "4i", 0.4914, 0, 0.2564], ["Si", "4i", 0.3348, 0, 0.1699], ["Te", "2a", 0, 0, 0], ["Te", "4i", 0.3357, 0, 0.666], ["Se", "2c", 0, 0, 0.5]], "relaxed_in": "r²SCAN+rVV10", "starting_structure": "a calculated one from the Alexandria database"}, "ground_state": {"method": "r²SCAN+rVV10", "program": "dft", "energy_above_hull_meV_per_atom": 10, "magnetic_order": "none"}, "notes_on_the_results": {"notes": ["At Si, Te1, Te2 and Se, a coarser mesh of k-points may change the gradient by up to a quarter, or by 0.04 × 10²¹ V/m² where it is small."]}, "run_times": {"this_property": ["r²SCAN+rVV10 single point with electric field gradients, 2 runs (12 atoms): 25 s (270 k-points) and 33 s (525 k-points) on 16 vCPUs (AMD EPYC)."]}}